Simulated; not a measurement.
{"subject": "A step of wet etching: the Si–Si bond of SiH(OSiH₃)₂–SiH₃, attacked in water by NH₂O⁻, with 3 further water molecules", "context": "The cluster is a free molecule that stands for one site of silicon's native oxide, with no lattice to hold it. The etchant is met in alkalis with hydroxylamine. Clusters and etchants are crossed systematically, so this needn't be a workable etch, and one step's rate isn't a film's etch rate.", "cluster_smiles": "[SiH3]O[SiH:1](O[SiH3])[SiH3:2]", "etchant_smiles": "[O-:3]N", "numbered_atoms": "1 is the centre, 2 leaves it, and 3 or an atom like it attacks. Protons on N, O, S and halogens are free to move, so the names are of the starting forms.", "total_charge": -1, "method": {"search": "A learned potential (OrbMol-v2), with a correction for the solvent that we fitted to DFT, searched at random for the complexes, intermediates and saddles, with protons passing directly or by way of the other molecules. It kept only paths on which the named etchant breaks the named bond, though a water may bind the centre too, and which leave the cluster's other bonds whole. So an attack by another of the molecules, on another bond or on a capping group may be faster. Most of that search ran on a quicker network that we taught to copy the potential, which then refined the lowest. All structures are closed shells, so no path by way of radicals, or of the solid's own electrons and holes, was searched.", "structures_and_vibrations": "B3LYP-D4 in PySCF, in a C-PCM continuum of water with SMD's radii (but at least 2 Å for metals), then converged the lowest candidates, followed each saddle downhill to both its ends by relaxations in short steps, and gave the vibrations, by differences of its forces. Its basis is def2-SVP on H to F, and def2-TZVP on heavier atoms without the main groups' f functions, with diffuse functions on N, chalcogens and halogens. Every structure, vibration and energy here is from DFT or beyond. ", "energies": "Final energies are single points by PySCF, in the def2-TZVPD basis with density fitting, in SMD's continuum of water at 25 °C, with SMD18's radii for Br and I and at least 2 Å for each metal. Elements past Kr have def2's scalar-relativistic core potentials, and there is no other relativity, no spin–orbit coupling and no counterpoise correction. The second continuum is C-PCM, with 1.2 times the van der Waals radii (1.32 Å for H, and at least 2.4 Å for metals) and no surface tensions. The values in a vacuum are on the same structures. There most ions with two or more negative charges don't bind their last electrons, which only the basis holds in. CCSD(T) is a composite estimate of its basis limit in a vacuum, with ωB97M-V's solvation energy added: Hartree–Fock in quadruple zeta, MP2's correlation extrapolated from triple and quadruple zeta (both by PySCF), and Psi4's DLPNO-CCSD(T) less its local MP2 in triple zeta, with its normal cut-offs, but for a tight one on pairs and looser ones on triples. The bases are jun-cc-pV(n+d)Z for H, B to F and Al to Cl, cc-pwCVnZ for the d block, and aug-cc-pwCVnZ less its highest diffuse shell for the heavier p block, with core potentials from Cu on. The d block's outer cores and the heavier p block's d shells are correlated, and other cores are frozen. On 14 small reactions of ours, the local approximation was 0.014 eV (0.6% of their mean size) from canonical CCSD(T) on average, and at most 0.04 eV (3%), and bound every complex a little too weakly.", "charges_and_bond_orders": "Charges, Wiberg's bond orders (both in intrinsic atomic orbitals) and frontier levels are ωB97M-V's in SMD. Atoms are numbered by their lines in that point's own structure, and angles are in degrees.", "free_energies": "A free energy adds to each method's energy the zero-point and thermal terms of a rigid rotor and harmonic oscillator, with Grimme's free-rotor entropy for soft modes, at 1 mol/L. Each state is the lowest arrangement that was found for it, with no symmetry number or entropy of conformers, so values are for one bond. Changes of conformer and of hydrogen bonds, the moves of protons away from an intermediate's centre or within the reactants' and products' complexes, and a metal's uptake of water are all taken to be fast.", "barriers_and_rates": "The barrier is the largest rise in free energy along the path, from the separate reactants, their complex, or any intermediate that is reached before that rise's top. B3LYP-D4, with estimated thermal terms, judges which minima off the path are so reached. But where such a minimum seemed deep enough to raise the barrier, and its way in lay within about 30 kJ/mol of that top, ωB97M-V at 25 °C settles it for all methods. Every method's barrier is along the path that is lowest by ωB97M-V, which needn't be its own lowest. Rates are Eyring's, with no tunnelling or recrossing. The continuum is that of pure water at 25 °C at every temperature, which is a rough stand-in for a hot or concentrated bath, and its own entropy is counted in the energy. Bringing molecules together costs a gas's entropy here, so a barrier from the separate reactants probably grows too fast with temperature, by roughly 15 kJ/mol in 100 K, and these rates give no reliable activation energy."}, "known_errors": "These calculations missed their check against measurements, in every method. On 31 measured rates of molecules in water, ωB97M-V's barriers are 13 kJ/mol (17%) off on average, which is over a hundredfold in rate. It orders 49 of 53 clearly different pairs of molecules' rates rightly, but its differences are about as far off as the measured ones are large. Against 19 etch rates of Si, Ge and their compounds, each taken as one site's barrier, it's 27 kJ/mol (30%) off, and orders only 16 of 21 clear pairs rightly, so it doesn't predict selectivities. Its 22 activation energies are 30 kJ/mol (51%) too low on average. No molecule tested an oxidation, fluoride's attack on Si, or any bond of Si or Ge but Si–O, and nothing tested HfO₂, ZrO₂, a low-k film or any III–V compound but AlN. For Si–Si and Si–H bonds, ωB97M-V's barriers are 4 kJ/mol (5%) off on average against five etch rates of silicon, in baths with no oxidant. In our own tests, three new searches in place of the one, with an earlier and less thorough way of following them up, moved 102 barriers by 4 kJ/mol (6%) on average, 13 of them by over 10, and by at most 26. Converging and vibrating the structures again in a triple-zeta basis on every atom moved 21 smaller cases' barriers by 1.2 kJ/mol (1.4%) on average, and by at most 4. The forces leave out the grid's response. Adding it, on a finer grid, moved 34 structures' free energies by 0.3 kJ/mol on average (0.4% of a typical barrier), and by at most 3.", "separate_reactants": {"about": "The zero of every level is the cluster alone at 1 mol/L, and the etchant together with its waters at 1 mol/L, each in the continuum. The etchant's waters are arranged as in a further search, for forms with fewer hydrogen bonds, whose softer vibrations lower the free energy. ", "cluster": {"centre": "Si3", "centre's_charge": 1.24, "centre's_neighbours": [{"atoms": "Si3–Si4", "group": "SiH₃, which leaves", "length_ang": 2.351, "bond_order": 0.93, "charge": 0.31}, {"atoms": "Si3–O2", "group": "O(Si)", "length_ang": 1.641, "bond_order": 0.73, "charge": -1.01, "hydrogen_bonds_accepted": 0, "angle_from_the_leaving_atom": 110}, {"atoms": "Si3–O5", "group": "O(Si)", "length_ang": 1.641, "bond_order": 0.73, "charge": -1.01, "hydrogen_bonds_accepted": 0, "angle_from_the_leaving_atom": 110}, {"atoms": "Si3–H10", "group": "H", "length_ang": 1.479, "bond_order": 0.88, "charge": -0.18, "angle_from_the_leaving_atom": 114}], "highest_filled_eV": -9.711, "lowest_empty_eV": 0.897}, "etchant_with_its_waters": {"molecules": "H₂NO⁻ + 3 H₂O", "highest_filled_eV": -8.154, "imaginary_modes_counted_as_real_per_cm": ["20i"]}}, "mechanism": "associative: the centre takes a new group, and the bond breaks afterwards", "lowest_path_found": [{"point": "the reactants' complex", "molecules": "Si₄H₁₀O₂ + H₃NO + OH⁻ + 2 H₂O", "free_energy_at_25_C_kJ_per_mol": {"ωB97M-V": 32.9, "PBE0-D3(BJ)": 39.4, "r²SCAN-D4": 32.9, "LC-ωPBE-D3(BJ)": 38.5, "ωB97M-V in C-PCM": 36.7}, "energy_without_thermal_terms_by_ωB97M-V_kJ_per_mol": -48.4, "centre": "Si3", "centre's_charge": 1.23, "centre's_neighbours": [{"atoms": "Si3–Si6", "group": "SiH₃, which leaves", "length_ang": 2.349, "bond_order": 0.92, "charge": 0.32}, {"atoms": "Si3–O2", "group": "O(Si)", "length_ang": 1.639, "bond_order": 0.74, "charge": -1.0, "hydrogen_bonds_accepted": 0, "angle_from_the_leaving_atom": 112}, {"atoms": "Si3–O4", "group": "O(Si)", "length_ang": 1.647, "bond_order": 0.71, "charge": -1.01, "hydrogen_bonds_accepted": 0, "angle_from_the_leaving_atom": 111}, {"atoms": "Si3–H15", "group": "H", "length_ang": 1.485, "bond_order": 0.86, "charge": -0.2, "angle_from_the_leaving_atom": 112}]}, {"point": "saddle 1", "what": "Between the two ends of its descents, Si3–O7 forms and H28 moves from O7 to O11.", "unstable_mode_per_cm": "173i", "that_mode_mostly_changes": ["O11–H28", "O7–H28", "Si3–O7"], "free_energy_at_25_C_kJ_per_mol": {"ωB97M-V": 32.1, "PBE0-D3(BJ)": 35.8, "r²SCAN-D4": 31.0, "LC-ωPBE-D3(BJ)": 35.7, "ωB97M-V in C-PCM": 30.6}, "energy_without_thermal_terms_by_ωB97M-V_kJ_per_mol": -37.8, "note": "By ωB97M-V, with the thermal terms, it lies under a neighbouring minimum, and so is no barrier from that side.", "centre": "Si3", "centre's_charge": 1.18, "centre's_neighbours": [{"atoms": "Si3–Si6", "group": "SiH₃, which leaves", "length_ang": 2.342, "bond_order": 0.92, "charge": 0.32}, {"atoms": "Si3–O2", "group": "O(Si)", "length_ang": 1.666, "bond_order": 0.68, "charge": -1.0, "hydrogen_bonds_accepted": 1, "angle_from_the_leaving_atom": 113}, {"atoms": "Si3–O4", "group": "O(Si)", "length_ang": 1.697, "bond_order": 0.63, "charge": -1.03, "hydrogen_bonds_accepted": 0, "angle_from_the_leaving_atom": 103}, {"atoms": "Si3–O7", "group": "OH(N)", "length_ang": 2.298, "bond_order": 0.21, "charge": -0.55, "hydrogen_bonds_accepted": 0, "angle_from_the_leaving_atom": 78}, {"atoms": "Si3–H15", "group": "H", "length_ang": 1.477, "bond_order": 0.87, "charge": -0.18, "angle_from_the_leaving_atom": 122}], "other_changing_bonds": [{"atoms": "O7–H28", "length_ang": 1.115, "bond_order": 0.52}, {"atoms": "O11–H28", "length_ang": 1.332, "bond_order": 0.34}]}, {"point": "intermediate 1", "what": "an adduct", "molecules": "Si₄H₁₂NO₃⁻ + 3 H₂O", "free_energy_at_25_C_kJ_per_mol": {"ωB97M-V": -14.4, "PBE0-D3(BJ)": -6.3, "r²SCAN-D4": -11.2, "LC-ωPBE-D3(BJ)": -5.0, "ωB97M-V in C-PCM": -15.3}, "energy_without_thermal_terms_by_ωB97M-V_kJ_per_mol": -99.3, "centre": "Si3", "centre's_charge": 1.21, "centre's_neighbours": [{"atoms": "Si3–Si6", "group": "SiH₃, which leaves", "length_ang": 2.357, "bond_order": 0.89, "charge": 0.29}, {"atoms": "Si3–O2", "group": "O(Si)", "length_ang": 1.706, "bond_order": 0.64, "charge": -1.0, "hydrogen_bonds_accepted": 1, "angle_from_the_leaving_atom": 119}, {"atoms": "Si3–O4", "group": "O(Si)", "length_ang": 1.79, "bond_order": 0.5, "charge": -1.04, "hydrogen_bonds_accepted": 0, "angle_from_the_leaving_atom": 87}, {"atoms": "Si3–O7", "group": "O(N)", "length_ang": 1.823, "bond_order": 0.51, "charge": -0.63, "hydrogen_bonds_accepted": 1, "angle_from_the_leaving_atom": 89}, {"atoms": "Si3–H15", "group": "H", "length_ang": 1.499, "bond_order": 0.83, "charge": -0.23, "angle_from_the_leaving_atom": 127}]}, {"point": "saddle 2", "what": "Between the two ends of its descents, Si3–Si6 breaks.", "unstable_mode_per_cm": "67i", "that_mode_mostly_changes": ["Si3–Si6"], "free_energy_at_25_C_kJ_per_mol": {"ωB97M-V": 9.6, "PBE0-D3(BJ)": 20.0, "r²SCAN-D4": 19.6, "LC-ωPBE-D3(BJ)": 29.1, "ωB97M-V in C-PCM": 7.4}, "energy_without_thermal_terms_by_ωB97M-V_kJ_per_mol": -73.2, "centre": "Si3", "centre's_charge": 1.56, "centre's_neighbours": [{"atoms": "Si3–Si6", "group": "SiH₃, which leaves", "length_ang": 3.043, "bond_order": 0.26, "charge": -0.2}, {"atoms": "Si3–O2", "group": "O(Si)", "length_ang": 1.639, "bond_order": 0.72, "charge": -1.01, "hydrogen_bonds_accepted": 0, "angle_from_the_leaving_atom": 88}, {"atoms": "Si3–O4", "group": "O(Si)", "length_ang": 1.651, "bond_order": 0.69, "charge": -1.0, "hydrogen_bonds_accepted": 1, "angle_from_the_leaving_atom": 87}, {"atoms": "Si3–O7", "group": "O(N)", "length_ang": 1.695, "bond_order": 0.65, "charge": -0.66, "hydrogen_bonds_accepted": 0, "angle_from_the_leaving_atom": 163}, {"atoms": "Si3–H15", "group": "H", "length_ang": 1.468, "bond_order": 0.83, "charge": -0.19, "angle_from_the_leaving_atom": 68}]}, {"point": "intermediate 2", "what": "an intermediate with the bond broken and a new group on the centre", "molecules": "Si₃H₉NO₃ + SiH₃⁻ + 3 H₂O", "free_energy_at_25_C_kJ_per_mol": {"ωB97M-V": -4.6, "PBE0-D3(BJ)": 11.2, "r²SCAN-D4": 6.8, "LC-ωPBE-D3(BJ)": 21.3, "ωB97M-V in C-PCM": -9.1}, "energy_without_thermal_terms_by_ωB97M-V_kJ_per_mol": -78.3, "centre": "Si3", "centre's_charge": 1.69, "centre's_neighbours": [{"atoms": "Si3–Si6", "group": "SiH₃, which leaves", "length_ang": 4.334, "bond_order": 0, "charge": -0.3}, {"atoms": "Si3–O2", "group": "O(Si)", "length_ang": 1.617, "bond_order": 0.76, "charge": -1.01, "hydrogen_bonds_accepted": 0, "angle_from_the_leaving_atom": 75}, {"atoms": "Si3–O4", "group": "O(Si)", "length_ang": 1.618, "bond_order": 0.74, "charge": -1.01, "hydrogen_bonds_accepted": 0, "angle_from_the_leaving_atom": 66}, {"atoms": "Si3–O7", "group": "O(N)", "length_ang": 1.661, "bond_order": 0.68, "charge": -0.66, "hydrogen_bonds_accepted": 0, "angle_from_the_leaving_atom": 71}, {"atoms": "Si3–H15", "group": "H", "length_ang": 1.468, "bond_order": 0.84, "charge": -0.21, "angle_from_the_leaving_atom": 174}]}, {"point": "saddle 3", "what": "Between the two ends of its descents, H26 moves from O10 to Si6.", "unstable_mode_per_cm": "1347i", "that_mode_mostly_changes": ["O10–H26", "Si6–H26"], "free_energy_at_25_C_kJ_per_mol": {"ωB97M-V": 18.8, "PBE0-D3(BJ)": 27.6, "r²SCAN-D4": 14.3, "LC-ωPBE-D3(BJ)": 38.5, "ωB97M-V in C-PCM": 14.4}, "energy_without_thermal_terms_by_ωB97M-V_kJ_per_mol": -42.9, "centre": "Si3", "centre's_charge": 1.68, "centre's_neighbours": [{"atoms": "Si3–Si6", "group": "SiH₃, which leaves", "length_ang": 4.147, "bond_order": 0, "charge": 0.05}, {"atoms": "Si3–O2", "group": "O(Si)", "length_ang": 1.625, "bond_order": 0.74, "charge": -1.01, "hydrogen_bonds_accepted": 0, "angle_from_the_leaving_atom": 161}, {"atoms": "Si3–O4", "group": "O(Si)", "length_ang": 1.618, "bond_order": 0.74, "charge": -1.01, "hydrogen_bonds_accepted": 0, "angle_from_the_leaving_atom": 53}, {"atoms": "Si3–O7", "group": "O(N)", "length_ang": 1.655, "bond_order": 0.72, "charge": -0.66, "hydrogen_bonds_accepted": 0, "angle_from_the_leaving_atom": 75}, {"atoms": "Si3–H15", "group": "H", "length_ang": 1.465, "bond_order": 0.86, "charge": -0.19, "angle_from_the_leaving_atom": 85}], "other_changing_bonds": [{"atoms": "Si6–H26", "length_ang": 1.798, "bond_order": 0.62}, {"atoms": "O10–H26", "length_ang": 1.307, "bond_order": 0.34}], "other_imaginary_modes_counted_as_real_per_cm": ["12i"]}, {"point": "the products' complex", "molecules": "Si₃H₁₀NO₄⁻ + SiH₄ + 2 H₂O", "free_energy_at_25_C_kJ_per_mol": {"ωB97M-V": -119.8, "PBE0-D3(BJ)": -87.8, "r²SCAN-D4": -107.5, "LC-ωPBE-D3(BJ)": -99.0, "ωB97M-V in C-PCM": -123.2}, "energy_without_thermal_terms_by_ωB97M-V_kJ_per_mol": -197.9, "centre": "Si3", "centre's_charge": 1.61, "centre's_neighbours": [{"atoms": "Si3–Si6", "group": "SiH₄, which leaves", "length_ang": 4.599, "bond_order": 0, "charge": 0.56}, {"atoms": "Si3–O2", "group": "O(Si)", "length_ang": 1.779, "bond_order": 0.53, "charge": -1.04, "hydrogen_bonds_accepted": 0}, {"atoms": "Si3–O4", "group": "O(Si)", "length_ang": 1.682, "bond_order": 0.66, "charge": -1.02, "hydrogen_bonds_accepted": 0}, {"atoms": "Si3–O7", "group": "O(N)", "length_ang": 1.805, "bond_order": 0.51, "charge": -0.63, "hydrogen_bonds_accepted": 1}, {"atoms": "Si3–O10", "group": "OH", "length_ang": 1.694, "bond_order": 0.67, "charge": -0.88, "hydrogen_bonds_accepted": 1}, {"atoms": "Si3–H15", "group": "H", "length_ang": 1.496, "bond_order": 0.78, "charge": -0.26}]}], "barrier": {"at_25_C_kJ_per_mol": {"ωB97M-V": 33.3, "PBE0-D3(BJ)": 39.4, "r²SCAN-D4": 32.9, "LC-ωPBE-D3(BJ)": 43.5, "ωB97M-V in C-PCM": 36.7}, "range_over_the_methods_kJ_per_mol": 10.6, "that_range_as_percent_of_ωB97M-V's_barrier": 32, "by_ωB97M-V_it_runs": "from intermediate 1 to saddle 3", "its_parts_by_ωB97M-V_kJ_per_mol": {"energy_in_a_vacuum": 64.7, "the_continuum": -8.3, "zero_point_energy": -20.5, "thermal_enthalpy": 1.0, "minus_T_times_entropy": -3.7}, "the_same_rise_by_the_structures'_B3LYP-D4_kJ_per_mol": 21.2}, "rates": [{"celsius": 25, "barrier_by_ωB97M-V_kJ_per_mol": 33.3, "log10_of_the_rate_per_second_with_1_mol_per_L_of_etchant": {"ωB97M-V": 7.0, "PBE0-D3(BJ)": 5.9, "r²SCAN-D4": 7.0, "LC-ωPBE-D3(BJ)": 5.2, "ωB97M-V in C-PCM": 6.4}}, {"celsius": 80, "barrier_by_ωB97M-V_kJ_per_mol": 44.8, "log10_of_the_rate_per_second_with_1_mol_per_L_of_etchant": {"ωB97M-V": 6.2, "PBE0-D3(BJ)": 5.3, "r²SCAN-D4": 6.2, "LC-ωPBE-D3(BJ)": 5.4, "ωB97M-V in C-PCM": 5.7}}], "other_minima": [{"point": "intermediate 3", "what": "an adduct", "molecules": "Si₄H₁₂NO₃⁻ + 3 H₂O", "free_energy_at_25_C_kJ_per_mol": {"ωB97M-V": 10.3, "PBE0-D3(BJ)": 11.2, "r²SCAN-D4": 9.0, "LC-ωPBE-D3(BJ)": 10.2, "ωB97M-V in C-PCM": 16.9}, "energy_without_thermal_terms_by_ωB97M-V_kJ_per_mol": -64.0, "centre": "Si3", "centre's_charge": 1.19, "centre's_neighbours": [{"atoms": "Si3–Si6", "group": "SiH₃, which leaves", "length_ang": 2.362, "bond_order": 0.89, "charge": 0.28}, {"atoms": "Si3–O2", "group": "O(Si)", "length_ang": 1.75, "bond_order": 0.55, "charge": -1.04, "hydrogen_bonds_accepted": 0, "angle_from_the_leaving_atom": 91}, {"atoms": "Si3–O4", "group": "O(Si)", "length_ang": 1.672, "bond_order": 0.67, "charge": -1.0, "hydrogen_bonds_accepted": 0, "angle_from_the_leaving_atom": 118}, {"atoms": "Si3–N8", "group": "NH₂(O)", "length_ang": 2.067, "bond_order": 0.39, "charge": -0.38, "hydrogen_bonds_accepted": 0, "angle_from_the_leaving_atom": 89}, {"atoms": "Si3–H15", "group": "H", "length_ang": 1.484, "bond_order": 0.85, "charge": -0.21, "angle_from_the_leaving_atom": 122}]}], "ways_into_side_wells": [{"from": "the reactants' complex", "to": "intermediate 3", "point": "held point 1", "what": "No lower saddle was found for this part, in which Si3–N8 forms. In its place this is the structure relaxed with Si3–O7 held apart, from which DFT falls to this part's other end when it's let go. But that descent doesn't close the held bond, and stops with those atoms still 2.95 Å apart.", "force_left_on_that_bond_eV_per_ang": 0.08, "free_energy_at_25_C_kJ_per_mol": {"ωB97M-V": 30.2, "PBE0-D3(BJ)": 31.5, "r²SCAN-D4": 29.7, "LC-ωPBE-D3(BJ)": 32.1, "ωB97M-V in C-PCM": 36.0}, "energy_without_thermal_terms_by_ωB97M-V_kJ_per_mol": -37.6, "note": "By ωB97M-V, with the thermal terms, it lies under a neighbouring minimum, and so is no barrier from that side.", "centre": "Si3", "centre's_charge": 1.2, "centre's_neighbours": [{"atoms": "Si3–Si6", "group": "SiH₃, which leaves", "length_ang": 2.336, "bond_order": 0.93, "charge": 0.32}, {"atoms": "Si3–O2", "group": "O(Si)", "length_ang": 1.659, "bond_order": 0.7, "charge": -1.01, "hydrogen_bonds_accepted": 0, "angle_from_the_leaving_atom": 109}, {"atoms": "Si3–O4", "group": "O(Si)", "length_ang": 1.659, "bond_order": 0.7, "charge": -1.0, "hydrogen_bonds_accepted": 1, "angle_from_the_leaving_atom": 112}, {"atoms": "Si3–O7", "group": "O(N)", "length_ang": 3.767, "bond_order": 0, "charge": -0.64, "hydrogen_bonds_accepted": 3, "angle_from_the_leaving_atom": 87}, {"atoms": "Si3–H15", "group": "H", "length_ang": 1.473, "bond_order": 0.89, "charge": -0.17, "angle_from_the_leaving_atom": 116}]}], "net_reaction": {"about": "That bond's reaction with the neutral reagent, between separate molecules in the continuum with no explicit water, each at 1 mol/L but for water, which is pure. Against eight measured equilibria, ωB97M-V's net reactions are 28 kJ/mol (109%) too favourable for the four in which HF replaces a borate's OH, and 6 (47%) off on average for the rest.", "smiles": "NO + [SiH3]O[SiH]([SiH3])O[SiH3] >> NO[SiH](O[SiH3])O[SiH3] + [SiH4]", "free_energy_at_25_C_kJ_per_mol": {"ωB97M-V": -121.4, "PBE0-D3(BJ)": -97.2, "r²SCAN-D4": -114.7, "LC-ωPBE-D3(BJ)": -103.8, "CCSD(T)": -116.9, "ωB97M-V in C-PCM": -121.6}, "energy_without_thermal_terms_by_ωB97M-V_kJ_per_mol": -125.4}, "starts_in_the_search": 8726, "series": ["SiH–SiH₃, with SiH₃ or OSiH₃ on the centre, in which what changes is the number of OSiH₃ groups on the centre", "SiH(OSiH₃)₂–SiH₃ with each etchant"], "structures_ang": {"the separate cluster": ["Si -0.130 -2.521 0.706", "O -0.187 -1.541 -0.617", "Si -0.222 -0.019 -1.230", "Si -2.047 1.151 -0.322", "O 1.175 0.759 -0.861", "Si 2.127 1.476 0.278", "H 1.213 -2.439 1.330", "H -1.158 -2.097 1.688", "H -0.397 -3.907 0.261", "H -0.267 -0.149 -2.703", "H -3.322 0.463 -0.657", "H -2.097 2.537 -0.858", "H -1.918 1.218 1.158", "H 3.106 2.340 -0.419", "H 1.288 2.294 1.187", "H 2.836 0.436 1.060"], "the reactants' complex": ["Si -0.419 0.361 2.626", "O -1.260 -0.749 1.743", "Si -1.195 -1.831 0.514", "O -1.643 -1.084 -0.884", "Si -1.390 -0.953 -2.508", "Si 0.918 -2.837 0.313", "O 1.043 0.162 0.006", "N 2.361 0.579 0.355", "O -2.639 1.794 -0.293", "O 1.973 3.374 0.047", "O -0.164 2.192 -1.018", "H 0.971 -0.085 2.876", "H -1.117 0.452 3.933", "H -0.436 1.697 1.997", "H -2.260 -2.821 0.812", "H -1.832 -2.203 -3.175", "H -2.195 0.183 -3.008", "H 0.043 -0.730 -2.804", "H 0.795 -4.306 0.545", "H 1.476 -2.655 -1.052", "H 1.882 -2.315 1.314", "H 3.001 0.033 -0.231", "H 2.512 0.243 1.311", "H -2.692 0.826 -0.271", "H -1.681 1.967 -0.588", "H 1.120 3.093 -0.398", "H 2.348 2.482 0.244", "H -0.102 2.152 -1.983", "H 0.580 0.977 -0.422"], "saddle 1": ["Si -1.443 -0.568 1.408", "O -0.646 0.548 0.500", "Si -0.181 0.871 -1.066", "O -1.272 2.107 -1.466", "Si -2.857 2.438 -1.216", "Si -0.743 -0.835 -2.569", "O 1.433 -0.704 -0.622", "N 2.618 -0.585 -1.405", "O 1.340 -2.615 3.253", "O 1.403 1.739 2.328", "O 2.250 -0.694 1.684", "H -1.283 -0.197 2.831", "H -0.902 -1.928 1.177", "H -2.885 -0.562 1.053", "H 1.070 1.646 -1.190", "H -3.693 1.234 -1.463", "H -3.267 3.515 -2.149", "H -3.094 2.890 0.179", "H 0.424 -1.295 -3.369", "H -1.808 -0.435 -3.532", "H -1.261 -2.005 -1.805", "H 2.441 -1.120 -2.260", "H 2.672 0.397 -1.704", "H 0.631 -3.044 2.752", "H 1.681 -1.890 2.639", "H 0.578 1.739 1.817", "H 1.782 0.831 2.123", "H 1.797 -0.709 0.432", "H 3.213 -0.769 1.641"], "intermediate 1": ["Si 1.735 -2.093 -1.077", "O 0.518 -1.112 -0.545", "Si 0.544 0.580 -0.322", "O 2.328 0.613 -0.457", "Si 3.467 1.381 -1.324", "Si 0.811 1.458 1.849", "O -1.263 0.615 -0.089", "N -2.058 0.188 -1.197", "O -2.677 -0.231 2.020", "O -4.612 0.217 -0.115", "O -1.201 -2.513 1.220", "H 2.819 -2.256 -0.079", "H 1.110 -3.422 -1.301", "H 2.311 -1.628 -2.362", "H 0.375 1.351 -1.595", "H 2.976 1.751 -2.681", "H 4.655 0.501 -1.484", "H 3.915 2.633 -0.652", "H 1.673 0.548 2.661", "H -0.415 1.710 2.662", "H 1.540 2.759 1.780", "H -1.825 0.804 -1.985", "H -4.316 0.100 0.805", "H -2.120 0.169 1.294", "H -2.427 0.242 2.827", "H -1.722 -0.745 -1.463", "H -3.743 0.212 -0.609", "H -0.638 -2.014 0.592", "H -1.760 -1.819 1.626"], "saddle 2": ["Si 2.647 1.047 1.265", "O 1.940 0.156 0.072", "Si 0.940 -1.126 -0.139", "O -0.642 -0.786 0.192", "Si -1.486 -0.189 1.489", "Si 1.262 -1.743 2.824", "O 0.911 -1.258 -1.828", "N 0.551 -0.079 -2.563", "O -0.427 2.263 -1.452", "O -2.546 -1.106 -1.977", "O -3.051 1.656 -1.934", "H 3.361 2.140 0.555", "H 3.643 0.265 2.033", "H 1.657 1.652 2.183", "H 1.426 -2.492 0.088", "H -1.743 -1.221 2.517", "H -0.820 0.989 2.085", "H -2.790 0.237 0.923", "H 0.476 -3.044 2.942", "H 1.108 -1.259 4.263", "H 2.661 -2.337 2.937", "H 1.352 0.110 -3.174", "H -0.010 1.405 -1.756", "H -2.122 1.941 -1.740", "H -0.210 -0.377 -3.181", "H -1.856 -1.120 -1.288", "H -2.786 -0.154 -2.033", "H -3.267 2.069 -2.783", "H -0.178 2.360 -0.521"], "intermediate 2": ["Si 1.484 -2.676 -2.222", "O 1.844 -1.220 -1.536", "Si 1.726 -0.142 -0.337", "O 0.662 1.030 -0.673", "Si -0.415 1.779 -1.669", "Si -2.314 -1.573 -0.981", "O 1.233 -1.018 0.985", "N 1.067 -0.225 2.179", "O -1.316 2.704 1.833", "O -1.889 -0.046 1.942", "O 1.471 2.551 2.349", "H 0.824 -2.451 -3.526", "H 0.616 -3.472 -1.328", "H 2.762 -3.398 -2.439", "H 3.030 0.478 -0.074", "H -1.799 1.514 -1.228", "H -0.224 1.304 -3.060", "H -0.144 3.236 -1.607", "H -3.458 -1.089 -1.876", "H -1.190 -1.261 -1.965", "H -2.441 -3.058 -1.328", "H 1.521 -0.774 2.914", "H 0.053 -0.252 2.360", "H -0.347 2.721 1.983", "H -1.544 1.749 1.834", "H -2.056 -0.554 1.083", "H -2.632 -0.284 2.517", "H 2.029 2.866 1.622", "H 1.448 1.561 2.249"], "saddle 3": ["Si 3.938 -0.216 0.388", "O 2.766 -0.852 -0.577", "Si 1.235 -1.318 -0.859", "O 0.373 -0.046 -1.367", "Si 0.230 1.486 -1.946", "Si -2.860 -1.154 -1.496", "O 0.553 -1.972 0.499", "N 0.447 -1.055 1.614", "O -1.911 2.123 1.555", "O -2.385 -0.473 1.495", "O 0.874 1.759 1.629", "H 3.773 -0.707 1.776", "H 3.855 1.263 0.367", "H 5.250 -0.649 -0.146", "H 1.212 -2.405 -1.840", "H 1.490 2.232 -1.711", "H -0.894 2.165 -1.267", "H -0.036 1.424 -3.403", "H -2.631 -0.022 -2.472", "H -1.986 -2.242 -2.077", "H -4.238 -1.626 -1.912", "H 0.828 -1.579 2.406", "H -0.574 -0.960 1.765", "H -2.139 2.447 0.670", "H -2.140 1.139 1.535", "H -2.613 -0.771 0.244", "H -3.193 -0.756 1.951", "H 0.858 0.773 1.581", "H -0.081 1.991 1.597"], "the products' complex": ["Si -1.287 -3.532 0.047", "O -0.857 -1.972 -0.108", "Si 0.129 -0.853 0.861", "O 1.205 -0.637 -0.414", "Si 1.233 -1.304 -1.915", "Si -0.868 2.039 -2.574", "O 1.183 0.276 1.795", "N 0.822 0.501 3.156", "O -0.825 2.980 0.892", "O -1.167 0.226 1.023", "O 1.978 2.582 0.785", "H -1.784 -4.032 -1.261", "H -0.147 -4.392 0.468", "H -2.374 -3.714 1.051", "H 0.328 -1.881 1.928", "H 0.051 -0.940 -2.734", "H 1.356 -2.783 -1.876", "H 2.439 -0.760 -2.591", "H 0.500 1.923 -2.019", "H -1.796 1.151 -1.838", "H -0.848 1.647 -4.006", "H 0.824 -0.419 3.615", "H -0.160 0.801 3.158", "H 0.153 3.018 0.832", "H -1.001 2.013 0.936", "H -1.331 3.445 -2.470", "H -1.976 -0.101 0.606", "H 1.732 1.690 1.173", "H 2.485 3.029 1.479"], "intermediate 3": ["Si -1.653 1.762 -3.029", "O -0.360 0.821 -2.693", "Si 0.088 -0.056 -1.247", "O -1.021 0.737 -0.280", "Si -1.846 0.868 1.121", "Si -0.570 -2.100 -2.231", "O 1.194 -0.287 1.476", "N 0.708 -1.095 0.430", "O 0.379 -1.256 3.783", "O 3.732 -0.916 1.842", "O 1.747 2.294 1.235", "H -1.629 3.050 -2.286", "H -2.942 1.084 -2.727", "H -1.632 2.075 -4.483", "H 1.494 0.416 -1.266", "H -1.231 1.888 2.004", "H -1.915 -0.429 1.841", "H -3.231 1.297 0.799", "H 0.198 -2.359 -3.483", "H -2.007 -2.005 -2.622", "H -0.432 -3.320 -1.383", "H 1.457 -1.742 0.145", "H -0.032 -1.700 0.812", "H -0.584 -1.161 3.777", "H 0.676 -0.872 2.902", "H 2.772 -0.655 1.700", "H 4.220 -0.448 1.149", "H 1.478 1.328 1.255", "H 0.941 2.780 1.459"], "held point 1": ["Si -1.379 2.114 -3.515", "O -0.239 1.347 -2.613", "Si 0.004 0.448 -1.241", "O -0.918 1.159 -0.060", "Si -2.458 1.110 0.537", "Si -0.639 -1.757 -1.666", "O 1.706 -0.844 1.862", "N 0.617 -1.341 1.076", "O 1.762 -2.043 4.151", "O 3.759 -0.811 0.273", "O 1.062 1.685 2.136", "H -2.431 2.678 -2.632", "H -2.004 1.159 -4.463", "H -0.724 3.206 -4.273", "H 1.424 0.652 -0.906", "H -2.933 2.499 0.724", "H -2.457 0.399 1.837", "H -3.338 0.396 -0.420", "H 0.560 -2.625 -1.805", "H -1.411 -1.864 -2.939", "H -1.507 -2.295 -0.585", "H 0.735 -2.359 1.024", "H -0.235 -1.212 1.634", "H 1.122 -1.577 4.708", "H 1.734 -1.556 3.253", "H 2.949 -0.813 0.889", "H 3.496 -0.250 -0.471", "H 1.344 0.716 2.052", "H 0.399 1.781 1.432"]}, "run_times": ["search by a learned potential (OrbMol-v2) plus a model of solvation (29 atoms): 694 s on 32 vCPUs (AMD EPYC).", "convergence of saddles, with the descents to their ends, by B3LYP-D4 in C-PCM water, in PySCF, 6 runs (29 atoms): 664 to 1,010 s each on 8 vCPUs (AMD EPYC, Intel Xeon).", "relaxation of the lowest candidates by B3LYP-D4 in C-PCM water, in PySCF, 6 runs (29 atoms): 59 to 614 s each on 8 vCPUs (AMD EPYC, Intel Xeon).", "vibrations by B3LYP-D4 in C-PCM water, in PySCF, 10 runs (29 atoms): 582 to 948 s each on 32 vCPUs (AMD EPYC, Intel Xeon).", "def2-TZVPD single points in PySCF, in four functionals in SMD water, and in ωB97M-V also in C-PCM and a vacuum, 18 runs (5 to 29 atoms): 28 to 1,512 s each on 4 vCPUs (AMD EPYC, Intel Xeon).", "search by a learned potential (OrbMol-v2) plus a model of solvation, 5 runs (5 to 16 atoms): 11 to 217 s each on 16 vCPUs (AMD EPYC).", "relaxation of the lowest candidates by B3LYP-D4 in C-PCM water, in PySCF, 7 runs (5 to 16 atoms): 15 to 409 s each on 4 vCPUs (AMD EPYC).", "vibrations by B3LYP-D4 in C-PCM water, in PySCF, 2 runs (16 atoms): 167 to 169 s each on 16 vCPUs (AMD EPYC).", "vibrations by B3LYP-D4 in C-PCM water, in PySCF, 5 runs (5 to 13 atoms): 11 to 197 s each on 4 vCPUs (AMD EPYC).", "search by a learned potential (OrbMol-v2) plus a model of solvation, 2 runs (5 atoms): 16 to 72 s each on 4 vCPUs (AMD EPYC)."]}